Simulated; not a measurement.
{"film": "amorphous In–Ga–Zn oxide (In:Ga:Zn = 1:3:2)", "defect": "one added H", "method": "Plane-wave PAW DFT in VASP 6.6.1, with the potentials In_d, Ga_d_GW, Zn, O and H, at 450 eV, in a periodic amorphous cell of about 72 metal atoms, made self-consistent at the one k-point (¼, ¼, ¼). Each run begins with a rough one in PBEsol, which in a charged cell gives a BRMIX warning, as it starts from neutral atoms. Every run is a single point at a structure that r²SCAN relaxed in our DFT code, in a cell that a learned potential had quenched. A defect's structure is a minimum from a search about one site. It needn't be the lowest there, nor its charge the stable one. The cell has one defect for about 100 O, and a uniform background cancels any charge. Its O are matched to the perfect film's by the least movement, which also names any vacant site, and a distance from the defect is from the nearest of that site and its H. r²SCAN and LAK are meta-GGAs, and HSE06 is a screened hybrid. A quadrupole coupling, as NMR sees it, is C_Q = eQV_zz/h, where V_zz is the largest principal value in size of the electric field gradient at the nucleus, with the atoms at rest and no spin. η is that tensor's asymmetry, from 0 to 1, and near 1 the sign of C_Q means little. Q is 2.85783 for ²H, −25.58 for ¹⁷O, 772 for ¹¹⁵In, 107 for ⁷¹Ga and 122 for ⁶⁷Zn, in mb (Pyykkö, Mol. Phys. 116, 1328, 2018), the last good to 8%. The cores are frozen, so their polarisation is left out. The atoms described are any H, any hydroxyl's O, the nearest metal to any H on metal and, where electrons are trapped, the nearby metal or pair of metals whose spheres gain most s electrons in r²SCAN. Beside an H, those must also match the metals that hold the electrons in our DFT code. If that leaves no O or no metal, the most changed one is added, which is that within 4 Å whose 1s level the defect moves most, up or down. In, Ga and Zn count as bonded to O within 2.65, 2.35 and 2.5 Å, and to H within 2.45, 2.2 and 2.25, and H to O within 1.3.", "film's_making": "The film is modelled by 8 cubic, periodic and stoichiometric cells of 168 atoms, with no surface and no hydrogen of their own. A learned potential cooled each from a melt, at 10 K/ps from 1,900 to 700 K, at no pressure. r²SCAN relaxed the cells to zero pressure, though a cube keeps a shear stress of about 1 GPa, and aged them: it put a vacancy (neutral, and +2) or a proton at each O, or a hydride beside each metal atom, relaxed, undid that and relaxed again, and kept any form that was over 0.04 eV lower with no O–O or metal–metal bond. A wider search can still find lower ones. A sputtered or ALD film isn't made so, and its structure may differ.", "known_errors": "Against PySCF's r²SCAN with all electrons in 11 small molecules, the gradients at In, Ga and Zn were on average 10 to 12% too small with the usual potentials, and 2 to 4% with semicore ones, which free the next s and p shells. With either they were about 4% too small at O, and 3% too large at H. In four cells of amorphous InGaZnO₄, semicore potentials raised In's by 10%, Ga's by 9% and Zn's by 4%. No value here is corrected for that. In five defects' cells with the usual potentials, a cutoff of 600 eV or four k-points moved an element's in r²SCAN by under 1% on average. No larger cell was tried, and no second code has repeated a film.", "lab_check": "Against seven measured couplings of Zn, Ga and O in crystalline oxides and hydroxides, r²SCAN's median miss was 20%, which misses our bar of 15%, LAK's 20% and HSE06's 18%. r²SCAN's were 20 to 26% too small at three Ga, 43% at the one Zn, and up to 17% too large at three O. With semicore potentials, which we tried afterwards, its median miss was 18%. We found none at In or H, or in a film.", "series": "Quadrupole couplings: added H atoms in amorphous In–Ga–Zn oxide (In:Ga:Zn = 1:3:2)", "cell": {"name": "cell 4, site 157", "atoms_with_no_defect": "In12 Ga36 Zn24 O96", "side_Å": 12.92, "film's_density_g/cm³": 5.48}, "charge": "−1", "hydrogen_is": "a hydroxyl", "atoms_within_4_Å_of_the_defect_or_described_below,_by_their_numbers_in_this_cell,_xyz_in_Å": "H 168: 0.00 0.00 0.00; O 103: -0.67 0.07 -0.71; O 119: 1.18 -0.87 1.09; Ga 27: -0.75 1.56 -1.82; Zn 71: -2.50 -0.34 0.00; Ga 13: 2.62 -0.34 0.07; O 165: 1.06 1.87 -1.98; In 10: 0.44 -2.92 0.55; O 153: 2.51 -0.55 -1.74; O 93: -1.43 -2.84 -0.16; O 157: 2.92 1.48 0.33; Zn 57: 1.44 -0.30 3.01; O 156: -2.52 -1.33 1.82; Ga 34: 1.94 2.78 -0.59; O 99: 0.76 3.45 0.61; Ga 33: -1.85 -0.21 3.12; O 82: -1.92 1.61 2.67; Ga 29: -3.10 1.63 1.08; O 133: -1.79 0.77 -3.15; Ga 31: 2.06 0.63 -3.07; O 90: 2.20 -3.19 -0.54; O 137: -0.25 -0.40 3.95; O 83: -3.47 -1.62 -1.07; O 118: -1.36 3.31 -1.75", "about_this_form": ["Its H is bonded as at charge +1, and metals nearby trap the two further electrons. Except in Ga-rich films with no In, such forms nearly always lie over their site's form at +1 in HSE06, even with the Fermi level at the conduction edge."], "nuclei": [{"nucleus": "²H of atom 168", "is": "a hydroxyl's H", "neighbours_(and_how_many_O_each_metal_has)": "nearest O at 0.983 and 1.83 Å; its O has Ga at 1.85 Å (4 O), Zn at 2.00 Å (3 O)", "C_Q_MHz": {"r²SCAN": 0.239, "LAK": 0.238, "HSE06": 0.24}, "η": {"r²SCAN": 0.07, "LAK": 0.07, "HSE06": 0.07}}, {"nucleus": "¹⁷O of atom 103", "is": "a hydroxyl's O", "neighbours_(and_how_many_O_each_metal_has)": "Ga at 1.85 Å (4 O), Zn at 2.00 Å (3 O); H at 0.983 Å", "from_the_defect_Å": 0.98, "in_the_perfect_film": "Zn at 1.85 Å (4 O), Ga at 1.85 Å (4 O), Ga at 1.88 Å (4 O)", "moved_from_there_Å": 1.61, "in_the_perfect_film_in_r²SCAN": {"C_Q_MHz": 5.97, "η": 0.62}, "C_Q_MHz": {"r²SCAN": -6.15, "LAK": -6.22, "HSE06": -6.33}, "η": {"r²SCAN": 0.84, "LAK": 0.78, "HSE06": 0.86}}, {"nucleus": "⁷¹Ga of atom 29", "is": "a metal with a share of the trapped electrons", "neighbours": "O at 1.85, 1.91 and 1.99 Å; nearest metal Zn at 2.33 Å", "from_the_defect_Å": 3.67, "in_the_perfect_film": "O at 1.80, 1.86, 1.88 and 1.88 Å; nearest metal Ga at 2.99 Å", "moved_from_there_Å": 0.31, "s_electrons_gained_in_r²SCAN": 0.16, "in_the_perfect_film_in_r²SCAN": {"C_Q_MHz": 16.6, "η": 0.69}, "C_Q_MHz": {"r²SCAN": -29.8, "LAK": -31.0, "HSE06": -31.4}, "η": {"r²SCAN": 0.71, "LAK": 0.69, "HSE06": 0.69}}, {"nucleus": "⁶⁷Zn of atom 71", "is": "a metal with a share of the trapped electrons", "neighbours": "O at 1.93, 2.00 and 2.07 Å; nearest metal Ga at 2.33 Å", "from_the_defect_Å": 2.52, "in_the_perfect_film": "O at 1.85, 1.94, 1.97 and 2.04 Å; nearest metal Ga at 2.65 Å", "moved_from_there_Å": 0.65, "s_electrons_gained_in_r²SCAN": 0.06, "in_the_perfect_film_in_r²SCAN": {"C_Q_MHz": -29.1, "η": 0.95}, "C_Q_MHz": {"r²SCAN": -17.7, "LAK": -18.6, "HSE06": -19.4}, "η": {"r²SCAN": 0.84, "LAK": 0.79, "HSE06": 0.76}}], "other_atoms_within_4_Å": {"columns": "the atom (and its neighbours), its distance from the defect in Å, C_Q in MHz in the perfect film in r²SCAN, the same here in r²SCAN, LAK and HSE06, and η here in r²SCAN", "rows": ["O 119 (InGaZn) 1.83 4.52 3.78 3.56 3.93 0.21", "Ga 27 (4 O) 2.51 7.1 25.2 25.2 26.0 0.30", "Ga 13 (4 O) 2.64 -12.6 -10.0 -10.0 -10.3 0.90", "O 165 (Ga3) 2.92 5.67 5.37 5.04 5.55 0.34", "In 10 (5 O) 3.00 -154 -216 -213 -227 0.95", "O 153 (Ga2Zn) 3.11 5.20 5.21 4.72 5.46 0.48", "O 93 (In2Ga, was In2GaZn) 3.18 -2.34 5.21 4.92 5.40 0.58", "O 157 (Ga3) 3.29 5.91 5.84 5.40 6.07 0.16", "Zn 57 (4 O) 3.35 7.4 -9.0 -9.1 -9.3 0.80", "O 156 (Ga2Zn) 3.38 -6.14 -6.41 -6.15 -6.67 0.67", "Ga 34 (4 O) 3.44 -11.9 -12.8 -12.9 -13.6 0.55", "O 99 (GaZn2) 3.58 5.22 5.24 4.85 5.36 0.82", "Ga 33 (4 O) 3.64 -18.2 15.3 15.3 15.9 0.80", "O 82 (Ga3) 3.66 5.89 5.35 4.96 5.52 0.53", "O 133 (Ga3) 3.70 5.99 6.17 5.73 6.41 0.19", "Ga 31 (5 O) 3.75 22.4 15.7 16.0 16.3 0.52", "O 90 (InGaZn) 3.91 4.96 5.10 4.80 5.28 0.29", "O 137 (GaZn2) 3.97 5.50 5.38 5.04 5.54 0.37", "O 83 (InGaZn) 3.97 5.10 4.68 4.39 4.88 0.41", "O 118 (GaZn3) 3.99 -1.72 -2.67 -2.57 -2.79 0.57"]}, "run_times": ["r²SCAN ground state, with core levels and field gradients, in VASP, 2 runs (168 to 169 atoms): 820 to 1,013 s each on 16 vCPUs (Intel Xeon).", "LAK ground state, with core levels and field gradients, in VASP (169 atoms): 788 s on 16 vCPUs (Intel Xeon).", "HSE06 ground state, with core levels and field gradients, in VASP (169 atoms): 4,475 s on 16 vCPUs (AMD EPYC)."]}